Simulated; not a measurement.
{"formula": "Mg2TiGeN4", "space_group": "Pmn2_1", "property": "elastic stiffness", "method": {"name": "r²SCAN, from the stresses under strains of about 1% with the atoms relaxed, at 0 K", "program": "dft", "known_error": "In our tests of r²SCAN on semiconductors and insulators without moments, the bulk modulus was typically 6% from the measured one (167 crystals), and the shear modulus 4%, mostly too high (57)."}, "notes": ["The constants are the independent ones, in Voigt's notation, with x along a and y in the plane of a and b.", "The first three moduli are a polycrystal's, as Hill's means of Reuss's and Voigt's bounds, and they give the sound speeds and the Debye temperature. The hydrostatic bulk modulus is a single crystal's, in the limit of zero pressure. The minimum conductivity is Cahill's estimate of what vibrations alone would carry in the same solid fully disordered, at high temperature, and isn't the crystal's.", "An elastically stable crystal can still have unstable vibrations.", "The remaining notes are on the crystal's structure and ground state.", "The gap in r²SCAN is typically 20 to 30% too narrow, by our tests."], "values": {"bulk_modulus_GPa": 154, "shear_modulus_GPa": 72.4, "young_modulus_GPa": 188, "poisson_ratio": 0.3, "elastically_stable": true, "elastic_constants_GPa": {"C11": 283, "C12": 111, "C13": 105, "C22": 263, "C23": 106, "C33": 212, "C44": 81.0, "C55": 79.8, "C66": 59.7}, "density_g_per_cm3": 3.87, "hydrostatic_bulk_modulus_GPa": 153, "bulk_modulus_bounds_GPa": [153, 156], "shear_modulus_bounds_GPa": [71.6, 73.2], "universal_anisotropy_index": 0.13, "bulk_over_shear_modulus": 2.13, "young_moduli_along_x_y_z_GPa": [215, 195, 154], "linear_compressibilities_along_x_y_z_per_TPa": [1.71, 1.9, 2.92], "longitudinal_sound_speed_km_per_s": 8.05, "transverse_sound_speed_km_per_s": 4.32, "mean_sound_speed_km_per_s": 4.83, "debye_temperature_K": 627, "minimum_lattice_thermal_conductivity_W_per_m_K": 1.8}, "structure": {"cell": {"a": 6.505, "b": 5.762, "c": 5.15}, "sites": [["Mg", "4b", 0.2491, 0.1693, 0], ["Ti", "2a", 0, 0.3417, 0.4941], ["Ge", "2a", 0, 0.6644, 0.991], ["N", "2a", 0, 0.3636, 0.1252], ["N", "2a", 0, 0.6479, 0.6289], ["N", "4b", 0.2439, 0.8161, 0.0894]], "relaxed_in": "r²SCAN", "starting_structure": "a calculated one from the Alexandria database"}, "ground_state": {"method": "r²SCAN", "program": "dft", "energy_above_hull_meV_per_atom": 80, "magnetic_order": "none"}, "run_times": {"this_property": ["r²SCAN relaxation in a fixed cell for the elastic constants, 7 runs (16 atoms, 96 k-points): from 6 s (2 steps) to 21 s (5 steps) on 16 vCPUs (AMD EPYC), summing to 96 s."]}}